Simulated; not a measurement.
{"formula": "Tl2TbBiSe4", "space_group": "P2/m", "property": "electric field gradients and quadrupole couplings", "method": {"name": "r²SCAN+rVV10", "program": "our DFT code", "known_error": "In our tests on 74 crystals, 83 quadrupole couplings of various elements lay typically 10% from the measured ones, and within 25% four times in five, though small ones can be far off."}, "notes": ["The gradients are for atoms at rest. Vzz is the tensor's principal value of largest size. A coupling is the size of eQVzz/h, for the isotope's tabulated quadrupole moment Q (Stone, IAEA, INDC(NDS)-0833, 2021, and for Bi arXiv:2503.19488). A site's number counts its element's sites in the structure's order. The gradients are calculated with harder PAW data than usual, which can change the gradients at elements other than Bi by about a tenth.", "Spin–orbit coupling is left out, which can move the gradients at and beside Tl and Bi. In our tests it moved some heavy elements' by next to nothing, and Bi's in Bi₂Se₃ by over half.", "Any hyperfine field from the 4f moments of Tb is left out.", "The remaining notes are on the crystal's structure and ground state.", "Tb is calculated as trivalent, with its 4f electrons held in the core, so their moment and levels are left out. Its PAW file is pslibrary's, regenerated with an added f projector that was set by agreement with VASP.", "The ground state leaves out spin–orbit coupling, which may narrow or close its gap.", "Without spin–orbit coupling, the gap in r²SCAN+rVV10 of a compound of Pb, Bi or Po can be far wider than the real one, as it is in PbTe and Bi₂Te₃."], "caution": "The crystal's structure or ground state is in some doubt; see the notes after the results.", "values": {"sites": {"Tl1": {"Vzz_1e21_V_per_m2": -5.88, "asymmetry": 0.02}, "Tl2": {"Vzz_1e21_V_per_m2": -5.27, "asymmetry": 0.01}, "Tb": {"Vzz_1e21_V_per_m2": null}, "Bi": {"Vzz_1e21_V_per_m2": 5.89, "asymmetry": 0.47, "Vzz_axis": "along a", "isotope": "209Bi", "quadrupole_coupling_size_MHz": 60.1, "highest_NQR_line_MHz": 9.84}, "Se1": {"Vzz_1e21_V_per_m2": 13.8, "asymmetry": 0.12}, "Se2": {"Vzz_1e21_V_per_m2": -14.3, "asymmetry": 0.05}}}, "structure": {"cell": {"a": 7.298, "b": 4.191, "c": 7.995, "beta": 107.59}, "sites": [["Tl", "1a", 0, 0, 0], ["Tl", "1e", 0.5, 0.5, 0], ["Tb", "1f", 0, 0.5, 0.5], ["Bi", "1g", 0.5, 0, 0.5], ["Se", "2m", 0.2306, 0, 0.7094], ["Se", "2n", 0.2555, 0.5, 0.2861]], "relaxed_in": "r²SCAN+rVV10", "starting_structure": "a calculated one from the Alexandria database"}, "ground_state": {"method": "r²SCAN+rVV10", "program": "our DFT code", "energy_above_hull_meV_per_atom": 3, "magnetic_order_without_4f_moments": "none"}, "notes_on_the_results": {"notes": ["In 10²¹ V/m², Vzz comes out as +2.13 (asymmetry 0.37) at Tb. That isn't given as a value, since the 4f electrons are frozen as a round shell, which leaves out their own gradient.", "By Löwdin's projections, Bi's p orbital along the axis of Vzz holds 0.74 electrons, and the two across it 0.76 each on average. These counts move charge from anions to cations, so they compare only between sites with like neighbours, and to about 0.03 electron. In our tests an imbalance of under 0.2 electron followed the gradient poorly.", "The remaining notes are on the crystal's structure and ground state.", "A further run in VASP shows that spin–orbit coupling may open, close or invert a gap in the ground state."]}, "run_times": {"this_property": ["Our DFT code, r²SCAN+rVV10 single point with electric field gradients (8 atoms, 168 k-points, 800 eV cutoff): 41 s on 4 vCPUs (AMD EPYC).", "Our DFT code, r²SCAN+rVV10 single point (8 atoms, 168 k-points): 18 s on 4 vCPUs (AMD EPYC).", "Together these used 3.9 vCPU-minutes."]}}